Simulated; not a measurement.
{"formula": "Mn2VAl", "space_group": "Fm-3m", "property": "an error bar on a formation energy", "method": {"name": "BEEF-vdW's ensemble, starting from the crystal as relaxed in r²SCAN", "program": "VASP 6.6.1", "settings": {"compare": "elements"}, "run_in": "BEEF-vdW", "as_run": ["Energies in BEEF-vdW, by VASP. Each spread is one standard deviation over its ensemble of functionals, with the structures and densities held.", "The crystal was relaxed again in BEEF-vdW, from its ground state's magnetic order, and its volume fell by 10.8%."], "by_quantity": ["formation energy: BEEF-vdW, with its ensemble's spread"], "in_general": "The crystal, its elements and competing phases are relaxed in BEEF-vdW, which has an ensemble of variants (Wellendorff et al., 2012). All variants are GGAs with the same dispersion, so their spread misses shared errors. Of our 124 nonmagnetic compounds, 65% had a measured enthalpy within one spread. BEEF-vdW's formation enthalpies averaged 0.18 eV per atom too shallow for insulators, 0.12 for carbides, nitrides and borides, and about right for intermetallics. VASP gives the energies, their parts, forces and stresses, and ASE makes the ensemble's members from the parts. Our own scripts step the structures to their minima, take differences between phases, and work out the members' spread and shares."}, "notes": ["Energies in BEEF-vdW, by VASP. Each spread is one standard deviation over its ensemble of functionals, with the structures and densities held.", "It wasn't set against any competing phase.", "All the ensemble's functionals are GGAs, so its spread leaves out what a U or exact exchange would do to d or f electrons with moments. Our 124 test compounds had no moments."], "structure": {"cell": {"a": 6.055}, "sites": [["Mn", "8c", 0.25, 0.25, 0.25], ["V", "4a", 0, 0, 0], ["Al", "4b", 0.5, 0.5, 0.5]], "relaxed_in": "r²SCAN", "starting_structure": "a calculated one from the Materials Project"}, "values": {"formation_energy_in_BEEF-vdW_in_eV_per_atom": "-0.331 (relaxed again to a volume 11% smaller than its ground state's)", "spread_of_the_formation_energy_over_BEEF-vdW's_ensemble_in_eV_per_atom": "0.052 (relaxed again to a volume 11% smaller than its ground state's)"}, "notes_on_the_results": {"notes": ["The crystal was relaxed again in BEEF-vdW, from its ground state's magnetic order, and its volume fell by 10.8%.", "Formation energy: −0.331 eV per atom, with a spread of 0.052, from α-Mn (space group I-43m, taken as ferrimagnetic, unlike the real metal), bcc V (space group Im-3m) and fcc Al (space group Fm-3m).", "In BEEF-vdW the crystal relaxed again to a volume 11% smaller than its ground state's. So a difference from a value for the ground state's structure may be partly the structure's."], "on_the_method": {"uncertainty_of_the_calculation": {"formation energy": "0.05 eV per atom"}}}, "run_times": {"this_calculation": ["VASP, BEEF-vdW single point (4 atoms, 5×5×5 k-mesh, spin-polarised, light settings): 35 s on 16 vCPUs (Intel Xeon).", "The learned potential PET-OMat, finite-difference Hessian to precondition DFT's relaxation, 2 runs (4 atoms): 13 to 15 s each on 4 vCPUs (AMD EPYC).", "VASP, BEEF-vdW relaxation, 2 runs (4 atoms, spin-polarised): 2.6 min (13×13×13 k-mesh, 3 steps) and 3.6 min (7×7×7 k-mesh, 5 steps) on 16 vCPUs.", "VASP, BEEF-vdW single point with its error ensemble, 3 runs: from 16 s (1 atom, 19×19×19 k-mesh) to 67 s (4 atoms, 13×13×13 k-mesh, spin-polarised) on 16 vCPUs, summing to 1.8 min.", "VASP, BEEF-vdW single point with its error ensemble (29 atoms, 6×6×6 k-mesh, spin-polarised): 30 min on 32 vCPUs (AMD EPYC).", "Together these used 18 vCPU-hours."]}}